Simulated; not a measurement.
{"formula": "SnNb2O6", "space_group": "C2/c", "property": "point defect", "of": {"defect": "interstitial H"}, "method": {"name": "r²SCAN supercell at one k-point, searched from several starting structures in PBEsol, corrected for its size, and set against HSE06's band edges", "program": "VASP 6.6.1, with our DFT code for the band edges and the permittivity, and pydefect 0.10.1 for the correction", "known_error": "This sort of defect wasn't checked systematically, but donors' levels deeper than 0.1 eV were 0.4 eV from measured ones on average, and anion vacancies' 0.6 eV; formation energies were 0.5 eV off for Schottky and Frenkel pairs, nearly all in halides, and a like calculation of neutral oxygen vacancies was 0.8 eV off."}, "notes": ["Only its likeliest places were calculated, so a lower one may have been missed. Only the nearest neighbours are listed, so longer bonds may be left out. In such a compound of Nb, HSE06's gap may be too wide as well as too narrow, and the levels' depths err with it. The edges' error also passes into the formation energies of charged states, and of those with a shallow or localised carrier.", "The remaining notes are on the crystal's structure and ground state.", "The gap in r²SCAN is typically 20 to 30% too narrow, by our tests."], "caution": "Some of these results are doubtful; see the notes after them.", "values": {"host_band_gap_eV": 2.5, "stable_charges": [1, 0, -1], "transition_levels": [{"charges": "+1/0", "above_valence_band_eV": null, "below_conduction_band_eV": null}, {"charges": "0/-1", "above_valence_band_eV": null, "below_conduction_band_eV": null}], "formation_energy_with_fermi_level_at_valence_band_top_eV": {"+1": -0.48, "0": null, "-1": 3.98}, "formation_energy_with_fermi_level_in_mid_gap_eV": 0.77, "growth_for_these_energies": {"favours_the_defect": "most", "chemical_potentials_from_elements_at_0_K_eV": {"H": -0.71}, "in_equilibrium_with": ["H₂ gas at 1000 K and 1 bar"]}, "unpaired_electrons": {"+1": 0, "0": 1, "-1": 0}}, "structure": {"cell": {"a": 17.168, "b": 4.892, "c": 5.586, "beta": 91.4}, "sites": [["Sn", "4e", 0, 0.2273, 0.25], ["Nb", "8f", 0.1699, 0.2407, 0.6749], ["O", "8f", 0.0729, 0.0804, 0.5931], ["O", "8f", 0.1435, 0.4605, 0.9267], ["O", "8f", 0.2192, 0.0607, 0.3508]], "relaxed_in": "r²SCAN", "starting_structure": "a measured one from the Crystallography Open Database"}, "ground_state": {"method": "r²SCAN", "program": "our DFT code", "energy_above_hull_meV_per_atom": 0, "magnetic_order": "none"}, "notes_on_the_results": {"notes": ["Charges from +1 to −1 were calculated, in a supercell of 72 atoms whose images lie 10.4 Å apart. There, at one mean-value k-point, away from Γ, VASP relaxed twelve defect structures with PBEsol, and then, with r²SCAN, the best at each charge that the defect held. A relaxation stops, often at its first step in the second functional, once it is predicted to gain under 4 meV more in the first or 8 meV in the second, and that gain is counted. One that runs out of steps may have up to 50 meV left. The size correction (after Kumagai and Oba) uses a static permittivity of 20 to over 200 by axis.", "Aligned by the mean electrostatic potential, HSE06's valence-band top lies 0.28 eV below r²SCAN's, and its conduction-band bottom 0.34 eV above r²SCAN's, whose gap is 1.89 eV with the supercell's settings. These values leave out spin–orbit coupling, which hardly changes the ground state's gap. Unless it is said below, a deep level stays put while those edges move, so its depth changes by that edge's shift.", "The charges' crossing (+1/−1) lies 2.23 eV above the valence-band top.", "At a charge of +1, it has 1 O at 0.99 Å. At a charge of −1, it has 2 Nb at 1.88 Å and 3 O at 2.09 to 2.12 Å. At a charge of 0 the defect has the localised electron. 45% of its orbital is on one Nb, with 34% in all on three more Nb, up to 5.5 Å away. The first Nb's 6 bonds to O, of 1.86 to 2.17 Å, change by between −0.03 and +0.10 Å.", "The following capture's numbers are only for information, and aren't settled, since the energy of one of its two charges isn't. At a charge of 0 the defect can capture a hole from the valence-band top, which frees 2.22 eV. The atoms then move, by 1.6 amu^½ Å in mass-weighted distance, and give 0.68 eV to phonons, so the emission peaks at 1.53 eV. Of that relaxation, 0.29 eV is the correction for the cell's size, mostly for the ions' polarisation beyond it. The motion and its forces are only those within the cell. By the forces that set off that motion, the phonons' mean energy is 81 meV, and so the Huang–Rhys factor is 8.4. That makes the band 0.55 eV wide at half its height in the cold, and 0.58 eV at 300 K. The two states' parabolas cross 0.86 eV up, which is the classical barrier to capture without light. Any error in HSE06's gap passes into these energies.", "An electron traps itself beside it by 0.29 eV, and in the perfect crystal by perhaps 0.18 eV, so the defect hardly binds it, and the energy and levels at a charge of 0 aren't counted.", "These numbers aren't settled, and are only for information. With the Fermi level at the valence-band top, the formation energy came out at 1.74 eV at a charge of 0. A localised carrier's energy is from an orbital of the distorted cell without it, and moves with its band edge from r²SCAN to HSE06. Counted from the valence-band top, the runs put the level (+1/0) at 2.22 eV and the level (0/−1) at 2.25 eV.", "H₂ is taken as no richer than at 1000 K and 1 bar, and all else is at 0 K. Steam and hydrogen's other gaseous compounds are counted only as solids at 0 K, so in a crystal that hydrogen reduces easily the true formation energy is higher. With the Fermi level less than 0.48 eV above the valence-band top its energy is below zero, so it would form until it had pushed the Fermi level back."]}, "run_times": {"this_property": ["Our DFT code, r²SCAN single point (18 atoms, 36 k-points): 10 s on 4 vCPUs (Intel Xeon Platinum 8488C).", "Our DFT code, HSE06 single point with band energies (18 atoms, 36 k-points, bands at 3 k-points): 58 s on 16 vCPUs (AMD EPYC).", "Our DFT code, r²SCAN single point with band energies (18 atoms, 100 k-points, bands at 4 k-points): 18 s on 4 vCPUs (AMD EPYC 9R45).", "Our DFT code, r²SCAN DFPT Γ-point phonons, permittivity and Born charges with their ground state (18 atoms, 72 k-points, 72-point k-mesh for the density and further k-points of its own for the field's response): 53 s on 16 vCPUs (Intel Xeon).", "Our DFT code, r²SCAN DFPT Γ-point phonons with their ground state (18 atoms, 270 k-points): 3.0 min on 16 vCPUs (Intel Xeon).", "pydefect, finite-size charge corrections, 17 runs: 2 to 3 s each on 4 vCPUs (Intel Xeon), summing to 36 s.", "Its runs, timed or not, include those on the perfect crystal, and any on an element, but not those behind its hull of competing phases."]}}